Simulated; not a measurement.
{"formula": "GdTa7O19", "space_group": "P-6c2", "property": "dielectric response", "method": {"name": "r²SCAN finite displacements for the vibrations and the Born charges, by forces and Berry phases, and HSE06 perturbation theory for the electronic permittivity, at 0 K, in its magnetic order", "program": "dft", "known_error": "In our tests of this method on magnetic insulators in which HSE06 gave a value, most of them with a U, the electronic permittivity was typically 5% from the measured one (12 crystals, whose mean errors reached 10%), and the static one typically 7% (15, many measured at room temperature, whose mean errors reached 21%)."}, "notes": ["Perturbation theory here doesn't take r²SCAN with spin, so the electronic permittivity is HSE06's, on the same structure.", "The indices and the reflectance, at normal incidence, hold well below the gap and above the vibrations, and the polarisability is by Clausius and Mossotti's relation. A single permittivity is a mean over directions, and the single index and the reflectance follow from the mean electronic permittivity. The principal indices are listed lowest first, and the birefringence is their spread.", "Tensors have x along a and y in the plane of a and b, and a Born tensor is that of the atom at its site's listed position, with a row for each direction of the field. An element's sites are numbered in the structure's order.", "The listed frequencies are harmonic, at Γ and transverse, with each degenerate set given once. Stability away from Γ wasn't calculated.", "The static permittivity is for a cell that keeps its shape, so it leaves out any part from a piezoelectric strain.", "The values leave out spin–orbit coupling.", "The remaining notes are on the crystal's structure and ground state.", "In a wide-gap oxide of Ti, V, Nb, Ta, Mo or W, the gap in r²SCAN is typically 0 to 15% below the measured edge of absorption, by our tests.", "With spin–orbit coupling a gap in r²SCAN is usually too narrow, so it needn't be nearer the real one than the gap without.", "r²SCAN can choose the wrong magnetic order, or give one to a crystal that really has none."], "caution": "The crystal's structure or ground state is in some doubt; see the notes after the results.", "values": {"static_permittivity": 37.9, "electronic_permittivity": 4.68, "ionic_permittivity": 33.2, "refractive_index": 2.16, "principal_refractive_indices": [2.145, 2.145, 2.203], "birefringence": 0.058, "reflectance_below_the_gap": 0.135, "electronic_polarisability_Å3_per_formula_unit": 43.9, "static_permittivity_tensor": [[31.1, 0, 0], [0, 31.1, 0], [0, 0, 51.6]], "electronic_permittivity_tensor": [[4.6, 0, 0], [0, 4.6, 0], [0, 0, 4.85]], "born_charges_e": [{"site": "Gd", "mean": 4.21, "tensor": [[3.97, 0, 0], [0, 3.97, 0], [0, 0, 4.7]]}, {"site": "Ta1", "mean": 7.27, "tensor": [[6.32, 0, 0], [0, 6.32, 0], [0, 0, 9.19]]}, {"site": "Ta2", "mean": 7.24, "tensor": [[6.72, 0.2, -0.56], [0.22, 7.49, -0.29], [0.11, -0.45, 7.5]]}, {"site": "O1", "mean": -2.84, "tensor": [[-3.3, 0.15, 0], [-0.15, -3.3, 0], [0, 0, -1.9]]}, {"site": "O2", "mean": -2.82, "tensor": [[-3.57, -0.3, 0], [0.3, -3.57, 0], [0, 0, -1.31]]}, {"site": "O3", "mean": -2.85, "tensor": [[-1.11, -0.08, 0], [0, -1.28, 0], [0, 0, -6.16]]}, {"site": "O4", "mean": -2.99, "tensor": [[-1.28, -0.31, 0.88], [-0.26, -3.1, 0.83], [0.91, 1.14, -4.6]]}, {"site": "O5", "mean": -2.85, "tensor": [[-4.38, 1.33, -0.1], [1.47, -3.12, -0.04], [0.06, -0.11, -1.06]]}], "infrared_active_frequencies_cm-1": [48, 81, 90, 147, 156, 158, 162, 163, 177, 187, 201, 217, 219, 233, 259, 269, 271, 291, 298, 314, 325, 327, 345, 352, 359, 393, 409, 426, 470, 497, 502, 530, 566, 625, 628, 678, 684, 882, 884, 937], "permittivity_that_each_adds": [0.07, 0.33, 0.81, 1.05, 3.43, 2.64, 1.87, 5.51, 1.82, 0.25, 0.15, 0.44, 0.96, 0.18, 0.7, 3.83, 3.93, 0.43, 0.15, 0.05, 0.02, 0.22, 0.33, 0.01, 0.22, 0.02, 0.94, 0.23, 0.01, 0.98, 0.2, 0.79, 0.35, 0.05, 0.0, 0.07, 0.0, 0.07, 0.01, 0.09], "other_optical_frequencies_cm-1": [42, 56, 76, 80, 91, 95, 125, 132, 156, 158, 163, 164, 168, 170, 178, 189, 192, 211, 218, 220, 220, 225, 235, 241, 243, 243, 278, 291, 310, 311, 313, 319, 336, 340, 349, 353, 380, 381, 399, 413, 418, 428, 437, 468, 469, 470, 478, 488, 488, 536, 571, 574, 585, 630, 634, 635, 655, 656, 703, 710, 764, 854, 854, 921, 923, 991], "highest_polar_longitudinal_frequency_cm-1": 1001}, "structure": {"cell": {"a": 6.219, "c": 19.933}, "sites": [["Gd", "2a", 0, 0, 0], ["Ta", "2c", "1/3", "2/3", 0], ["Ta", "12l", 0.0268, 0.3338, 0.1559], ["O", "4g", 0, 0, 0.1315], ["O", "4h", "1/3", "2/3", 0.1669], ["O", "6k", 0.044, 0.2899, 0.25], ["O", "12l", 0.0969, 0.3809, 0.0563], ["O", "12l", 0.4205, 0.0871, 0.6534]], "relaxed_in": "r²SCAN", "starting_structure": "a calculated one from the Materials Project"}, "ground_state": {"method": "r²SCAN", "program": "dft", "energy_above_hull_meV_per_atom": 0, "magnetic_order": "ferromagnetic", "kind_of_order_is_decided_in_this_method": false}, "notes_on_the_results": {"notes": ["Of the 33.2 that the ions add to the mean permittivity, 5.51 comes from the vibration at 163 cm⁻¹ (kinetic energy 62% Ta and 31% O), 3.93 from that at 271 cm⁻¹ (57% Ta and 41% O) and 3.83 from that at 269 cm⁻¹ (60% O and 40% Ta). The lowest vibration that adds 0.1 or more is at 81 cm⁻¹ (73% Gd and 25% Ta), and adds 0.33. The polar vibrations' mean frequency, weighted by what each adds and taken over inverse squares, is 184 cm⁻¹.", "The lowest optical vibration's kinetic energy is 82% Ta and 11% O, and the highest one's 96% O.", "A comparison in PBEsol, on the crystal relaxed again, gave no result. One of its runs stopped before its end. That relaxation, and any run in PBEsol with phonons or Berry phases, count in this record's times, but not in its values.", "The remaining notes are on the crystal's structure and ground state.", "The magnetic order is undecided, since the lowest states are too close to rank with confidence.", "The ground state's band edges weren't searched for again with spin–orbit coupling, so its gap with that may be too wide."]}, "run_times": {"this_property": ["r²SCAN finite-difference Γ-point phonons with their ground state (54 atoms, 32 k-points, spin-polarised): 35 min on 16 vCPUs (AMD EPYC).", "r²SCAN single point with Berry-phase polarisation, 29 runs (54 atoms, 32 k-points, spin-polarised): 4.5 to 22 min each on 16 vCPUs, summing to 4.3 h.", "HSE06 single point (54 atoms, 9 k-points, spin-polarised): 2.2 min on 16 vCPUs (AMD EPYC).", "HSE06 DFPT permittivity and Born charges with their ground state (54 atoms, 9 k-points, spin-polarised): 19 min on 32 vCPUs (AMD EPYC).", "PBEsol single point, 2 runs (54 atoms, spin-polarised): 58 s (32 k-points) and 3.6 min (72 k-points) on 4 vCPUs (Intel Xeon).", "PBEsol relaxation (54 atoms, 32 k-points, spin-polarised, 5 steps): 2.6 min on 4 vCPUs (Intel Xeon Platinum 8375C).", "PBEsol single point with band energies, 2 runs (54 atoms, 72 k-points, spin-polarised): 2.9 min (bands at 15 k-points) and 7.5 min (bands at 41 k-points) on 4 vCPUs (Intel Xeon).", "PBEsol single point with band energies (54 atoms, 72 k-points, bands at 17 k-points, spin-polarised): 51 s on 16 vCPUs (AMD EPYC).", "PBEsol DFPT Γ-point phonons, permittivity and Born charges with their ground state, unfinished (54 atoms, 50 k-points, spin-polarised): 75 min on 32 vCPUs (AMD EPYC).", "Together these used 130 vCPU-hours."]}}